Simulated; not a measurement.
{"formula": "BaSi(PO4)2", "space_group": "C2/m", "property": "lattice thermal conductivity", "of": {"temperature_K": 300}, "method": {"name": "the phonons' Boltzmann equation with three-phonon, four-phonon and isotope scattering, and wave-like tunnelling between branches, on forces from r²SCAN", "program": "The DFT code, phono3py 4.13 and FourPhonon 1.3, with our own scripts for the force constants", "known_error": "In our test of r²SCAN near 300 K on 44 crystals that are bonded in three dimensions, it lay typically 13% above single crystals' measured values and 50% above polycrystals', and one in ten was off by a factor of 2."}, "notes": ["The crystal is taken as perfectly ordered, and any mixing of its elements on one kind of site, as in a solid solution, would usually lower the conductivity, and greatly if their masses differ widely.", "The conductivity is a mean over directions, for the perfect lattice as it is at 0 K, whether or not that survives to this temperature.", "The force constants were fitted to the forces in 118 randomly displaced supercells, with Born charges found by perturbation theory with r²SCAN.", "The strongest bonds set the cubic forces' share, which says little of a loosely held atom.", "The carriers' medians are weighted by the heat that each mode carries, and that of the free path needn't be the product of the other two. These medians follow whichever modes still carry the heat, so more scattering can raise them.", "The carriers' speed along a direction is only its part that way, and the figures that name no direction are of the mean.", "Branches are counted from the lowest at each wavevector.", "The phonons' mesh has 630 wavevectors, and a listed mode's share of the heat is that of all its equivalent wavevectors together. The modes nearest Γ also stand for the longer waves that the mesh misses, so their shares, and those of the lowest frequencies, depend on the mesh.", "Tunnelling between branches is in the conductivity, and is left out of the shares of the heat and of the medians.", "The grains' walls are taken to scatter every phonon. The values by axis within one grain have the bulk crystal's tunnelling.", "An element's sites are numbered in the order in which the structure lists them.", "Wavevectors q are in the reciprocal axes of the conventional cell.", "The remaining notes are on the crystal's structure and ground state.", "The gap in r²SCAN is typically 20 to 30% too narrow, by our tests."], "values": {"conductivity_W_per_m_K": 5.2, "conductivity_by_axis_W_per_m_K": {"a": 4.7, "b": 8.0, "c": 3.0}, "principal_conductivities_W_per_m_K": [2.8, 4.8, 8.0], "isotopically_pure_conductivity_W_per_m_K": 5.2, "conductivity_in_100_nm_grains_W_per_m_K": 4.3, "conductivity_by_axis_within_one_100_nm_grain_W_per_m_K": {"a": 4.0, "b": 6.9, "c": 2.0}, "frequency_below_which_heat_is_carried_in_100_nm_grains_cm-1": {"50%": 164, "90%": 465}, "percent_of_heat_by_the_lowest_three_branches_in_100_nm_grains": 33, "lattice_thermal_diffusivity_mm2_per_s": 2.5, "isochoric_heat_capacity_MJ_per_m3_K": 2.06, "heat_carriers": {"median_free_path_nm": 6.3, "median_speed_km_per_s": 3.1, "median_lifetime_ps": 1.9, "percent_of_heat_capacity_that_carries_half_the_heat": 5.4}, "heat_carriers_along_the_best_direction": {"median_speed_km_per_s": 3.1, "median_lifetime_ps": 1.5, "percent_of_heat_capacity_that_carries_half_the_heat": 4.2}, "heat_carriers_along_the_worst_direction": {"median_speed_km_per_s": 2.4, "median_lifetime_ps": 11, "percent_of_heat_capacity_that_carries_half_the_heat": 0.3}, "frequency_below_which_heat_is_carried_cm-1": {"50%": 124, "90%": 444}, "percent_of_heat_by_frequency_cm-1": {"0 to 100": 44, "100 to 200": 18, "200 to 300": 16, "300 to 400": 9, "400 to 500": 7, "500 to 600": 4, "over 600": 3}, "percent_of_heat_by_branch": {"1": 12, "2": 16, "3": 15, "4": 5, "5": 5, "6": 4, "7 to 36": 43}, "modes_that_carry_the_most_heat": [{"branch": 3, "at": "q = (0, 0, 1/7)", "equivalent_wavevectors": 2, "frequency_cm-1": 38, "speed_km_per_s": 6.1, "lifetime_ps": 35, "percent_of_heat": 3.3}, {"branch": 2, "at": "q = (0, 1/9, 0)", "equivalent_wavevectors": 2, "frequency_cm-1": 32, "speed_km_per_s": 4.0, "lifetime_ps": 53, "percent_of_heat": 2.9}, {"branch": 3, "at": "q = (1/5, 0, 0)", "equivalent_wavevectors": 2, "frequency_cm-1": 49, "speed_km_per_s": 5.3, "lifetime_ps": 17, "percent_of_heat": 1.9}, {"branch": 3, "at": "q = (0, 1/9, 0)", "equivalent_wavevectors": 2, "frequency_cm-1": 60, "speed_km_per_s": 6.2, "lifetime_ps": 15, "percent_of_heat": 1.9}, {"branch": 1, "at": "q = (1/5, 0, −1/7)", "equivalent_wavevectors": 2, "frequency_cm-1": 35, "speed_km_per_s": 3.1, "lifetime_ps": 47, "percent_of_heat": 1.5}, {"branch": 2, "at": "q = (0, 1/9, 1/7)", "equivalent_wavevectors": 4, "frequency_cm-1": 40, "speed_km_per_s": 3.6, "lifetime_ps": 18, "percent_of_heat": 1.3}, {"branch": 3, "at": "q = (0, 1/9, 1/7)", "equivalent_wavevectors": 4, "frequency_cm-1": 66, "speed_km_per_s": 5.2, "lifetime_ps": 8.3, "percent_of_heat": 1.2}, {"branch": 1, "at": "q = (0, 1/9, 1/7)", "equivalent_wavevectors": 4, "frequency_cm-1": 38, "speed_km_per_s": 3.6, "lifetime_ps": 17, "percent_of_heat": 1.2}], "heat_capacity_weighted_anharmonic_linewidth_percent_of_frequency": 1.7, "cubic_forces_at_classical_thermal_displacements_percent_of_harmonic": 12, "four_phonon_percent_of_heat_carrying_phonons_scattering": 11, "tunnelling_percent_of_conductivity": 6}, "structure": {"cell": {"a": 7.902, "b": 4.974, "c": 7.658, "beta": 94.73}, "sites": [["Ba", "2a", 0, 0, 0], ["Si", "2c", 0, 0, 0.5], ["P", "4i", 0.3658, 0, 0.6909], ["O", "4i", 0.2171, 0, 0.5524], ["O", "4i", 0.3203, 0, 0.8793], ["O", "8j", 0.0233, 0.2478, 0.3348]], "relaxed_in": "r²SCAN", "starting_structure": "a calculated one from the Open Quantum Materials Database"}, "ground_state": {"method": "r²SCAN", "program": "dft", "energy_above_hull_meV_per_atom": 0, "magnetic_order": "none"}, "notes_on_the_results": {"notes": ["The direction of the lowest principal value lies 11° from the normal to a and b.", "The conductivity would be 14% higher without four-phonon scattering, and 1% lower in the relaxation-time approximation.", "Our own correction for the longest sound waves, which phono3py's mesh samples poorly, gives 9% of the conductivity.", "Tunnelling isn't calculated again for the mean values without four-phonon scattering, with one isotope of each element and in grains, but is held at 0.31 W/(m K).", "By the fitted force constants, the lowest optical mode at Γ is 89 cm⁻¹, moving the atoms mostly along a, with 60% of its kinetic energy on Ba, 22% on O (13% on O3) and 11% on P; and the lowest mode of the waves that double the cell, at q = (1, 0, 1/2), is 45 cm⁻¹, moving the atoms mostly along b, with 55% of its kinetic energy on Ba and 43% on O (37% on O3).", "A separate calculation of its harmonic spectrum, by frozen waves, found no imaginary mode at its own wavevectors."]}, "run_times": {"this_property": ["Drawing of randomly displaced supercells: 2 s on 4 vCPUs (Intel Xeon).", "r²SCAN single point, 72 runs: from 10 s (36 atoms, 2×2×2 k-mesh) to 22 s (48 atoms, 2×2×2 k-mesh) on 4 vCPUs (AMD EPYC), summing to 19 min.", "r²SCAN single point, 50 runs: from 7 s (60 atoms, 6 k-points) to 23 s (60 atoms, 2×2×2 k-mesh) on 16 vCPUs, summing to 8.1 min.", "r²SCAN DFPT permittivity and Born charges with their ground state (12 atoms, 64 k-points, further k-points of its own for the field's response): 9 s on 16 vCPUs (AMD EPYC).", "phono3py and FourPhonon, phonon Boltzmann transport with three-phonon scattering and randomly sampled four-phonon processes, after a fit of force constants to given forces (12 atoms, 630 three-phonon q-points): 7.6 min on 16 vCPUs (AMD EPYC).", "Together these used 5.5 vCPU-hours."]}}